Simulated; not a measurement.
{"formula": "CrMo2Se4S2", "space_group": "Pc", "property": "magnetic ground state among collinear orders", "method": {"name": "r²SCAN+rVV10", "program": "dft", "known_error": "On metals of V to Ni other than oxides and halides in our tests, it told rightly whether a magnet has a net moment or is an antiferromagnet in 82 of 96, made strong magnets' net moments 14% too large on average, and gave moments to 13 of 22 that have no magnetic order. Its competing phases and elements may have used one too. Put on one zero, their energies agreed within 0.13 meV per atom in nine of ten, but about one magnetic run in fifty ended in another state."}, "notes": ["The moments are spins alone, and a site's is that within a sphere whose radius is about 0.4 of its atom's shortest bond.", "A label such as S1 counts that element's sites, in the structure's order.", "Plain r²SCAN's moments in the antiferromagnetic metals that we tested were about right where the measured ones are large, but 1 to 2 μB too high where those are about 2 μB or less. Plain r²SCAN also gives moments, small or large, to many metals that have no magnetic order.", "Without a U, r²SCAN+rVV10 can turn an insulating sulfide or selenide with moments into a metal, as r²SCAN did GaV₄S₈ in our tests, though most such metals had no gap in HSE06 either."], "caution": "Some of these results are doubtful; see the notes after them.", "values": {"magnetic_order": "antiferromagnetic", "kind_of_order_is_decided_in_this_method": true, "net_moment_μB_per_formula_unit": 0.0, "site_moments_μB": {"Cr": [1.93, -1.93], "S1": [0.06, -0.06], "S2": [0.06, -0.06]}, "list_of_orders": [{"order": "the ground state's order (spins opposed in 2/3 of the Cr–Cr pairs at 3.27 Å, 1/3 at 5.66 Å and 1/3 at 19.02 Å)", "energy_meV_per_magnetic_atom": -137}, {"order": "spins opposed in 2/3 of the Cr–Cr pairs at 3.27 Å, 2/3 at 5.66 Å and 2/3 at 19.02 Å", "energy_meV_per_magnetic_atom": -132}, {"order": "spins opposed in 2/3 of the Cr–Cr pairs at 3.27 Å, 2/3 at 5.66 Å and 1/3 at 19.02 Å", "energy_meV_per_magnetic_atom": -132}, {"order": "spins opposed in none of the Cr–Cr pairs at 3.27 Å, none at 5.66 Å and all at 19.02 Å", "energy_meV_per_magnetic_atom": -0.1}, {"order": "parallel spins", "energy_meV_per_magnetic_atom": 0}]}, "structure": {"cell": {"a": 19.024, "b": 3.267, "c": 5.654, "beta": 95.69}, "sites": [["Cr", "2a", 0, 0.2468, 0], ["Mo", "2a", 0.3255, 0.25, 0.7762], ["Mo", "2a", 0.6719, 0.25, 0.5584], ["Se", "2a", 0.2373, 0.2499, 0.4134], ["Se", "2a", 0.4137, 0.25, 0.4722], ["Se", "2a", 0.5838, 0.25, 0.8624], ["Se", "2a", 0.7602, 0.2498, 0.9213], ["S", "2a", 0.0749, 0.2537, 0.6918], ["S", "2a", 0.9249, 0.2535, 0.6417]], "relaxed_in": "r²SCAN+rVV10", "starting_structure": "a calculated one from the Alexandria database"}, "ground_state": {"method": "r²SCAN+rVV10", "program": "dft", "energy_above_hull_meV_per_atom": 93}, "notes_on_the_results": {"notes": ["By their coarse meshes of k-points, the list's energies can be several meV off.", "The crystal's structure is within 0.1 Å of space group R3m.", "The crystal's relaxation began in space group P3m1 with 9 atoms in the primitive cell, and didn't keep that symmetry.", "Spins are opposed in 2/3 of the Cr–Cr pairs at 3.27 Å. The spins form (010) layers 1.7 Å apart, two up and two down.", "This is the lowest state found from 26 collinear starts. The list's distances and energies, per Cr, are from rougher runs with fewer k-points, on one structure close to the final one. With the two compared states relaxed and with the full k-points, this state lies 124 meV per Cr below parallel spins.", "Parallel spins gain 89 meV per Cr on leaving the crystal's symmetry, under which the electrons share a degenerate level's orbitals equally. That comes from filling some of those orbitals rather than others, together with the distortion, and mostly from the filling if the atoms hardly move. The comparison of the orders allows for it.", "The ground state's Fermi level lies about 0.8 eV below a gap of about 0.6 eV, with 4 holes between them for every 36 atoms."]}}